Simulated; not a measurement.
{"formula": "C14H8N2O2", "space_group": "P2_1/c", "property": "refractive index and optical absorption", "method": {"name": "r²SCAN+rVV10 by independent particles, moved to HSE06's gap, without excitons, local fields, phonons or spin–orbit coupling", "program": "dft", "known_error": "In our tests on three crystals of molecules or rare-gas atoms the refractive index was 6 to 9% too high, partly because their relaxed cells are denser than the measured ones."}, "notes": ["Local fields, which are strong in a molecule or a molecular ion, would lower the index most along its bonds, and can halve the birefringence, though they hardly changed a carbonate's.", "The onsets rest on HSE06's gap, which is too narrow in such crystals, and leave out excitons, which lower a real edge and so take back much of that error, or reverse it. In our two tests, that gap lay 0.3 and 0.4 eV above the measured edge of absorption.", "Coordinates of k are in the reciprocal axes of the conventional cell.", "The remaining notes are on the crystal's structure and ground state.", "In a crystal of molecules, the gap in r²SCAN+rVV10 was typically 35 to 45% narrower than by G₀W₀ in our tests."], "caution": "Some of these results are doubtful; see the notes after them.", "values": {"refractive_index_at_long_wavelengths": 1.95, "electronic_permittivity": 3.82, "refractive_index_at_589_nm": 2.09, "refractive_index_at_589_nm_by_polarisation": {"at 15° from c": 1.87, "along b": 2.04, "at 45° from a": 2.34}, "birefringence_at_long_wavelengths": 0.326, "birefringence_at_589_nm": 0.463, "abbe_number": 7.6, "onset_of_direct_absorption_at_1_per_μm_eV": 3.5, "onset_above_band_gap_eV": 0.21, "onset_of_direct_absorption_at_10_per_μm_eV": 3.5, "direct_absorption_at_589_nm_per_μm": 0, "efficiency_of_an_ideal_solar_cell_0.5_μm_thick_by_direct_absorption_percent": 1.2}, "structure": {"cell": {"a": 4.572, "b": 16.033, "c": 8.037, "beta": 120.59}, "sites": [["C", "4e", 0.0284, 0.1971, 0.2993], ["C", "4e", 0.0838, 0.1584, 0.4696], ["C", "4e", 0.1461, 0.0267, 0.0459], ["C", "4e", 0.1347, 0.5978, 0.0315], ["C", "4e", 0.2443, 0.676, 0.3804], ["C", "4e", 0.4047, 0.578, 0.212], ["C", "4e", 0.465, 0.6149, 0.3845], ["H", "4e", 0.0938, 0.5689, 0.8997], ["H", "4e", 0.2037, 0.2447, 0.3086], ["H", "4e", 0.3054, 0.1758, 0.606], ["H", "4e", 0.2796, 0.705, 0.511], ["O", "4e", 0.3434, 0.0208, 0.242], ["N", "4e", 0.245, 0.0802, 0.9632]], "relaxed_in": "r²SCAN+rVV10", "starting_structure": "a measured one from the Crystallography Open Database"}, "ground_state": {"method": "r²SCAN+rVV10", "program": "dft", "energy_above_hull_meV_per_atom": 266, "magnetic_order": "none"}, "notes_on_the_results": {"notes": ["Every transition is moved up by 0.66 eV, which makes the least direct gap 3.50 eV, as in HSE06. The band gap in HSE06 is 3.28 eV, and without phonons nothing is absorbed between the two.", "The transition across r²SCAN+rVV10's least direct gap, at a point near k = (0.39, 0, 0), is allowed: its Kane energy 2|p|²/m is 1.70 eV, as a mean over polarisations. Another strong transition lies only 0.06 eV higher, and isn't counted.", "The polarisations' onsets lie close together: their spread, from where one reaches 1 per μm to where all do, is 0.06 eV.", "Up to 10 eV, the mean ε₂, smoothed by 0.1 eV, has 5 peaks, of which the lowest in energy and the most prominent are 14 at 3.6 eV, 1.5 at 4.1 eV, 5.9 at 6.2 eV and 1.1 at 8.2 eV."]}, "run_times": {"this_property": ["HSE06 single point with band energies (52 atoms, 20 k-points, bands at 8 k-points): 50 s on 32 vCPUs (Intel Xeon).", "r²SCAN+rVV10 single point with independent-particle optics (52 atoms, 32 k-points, 210 bands, k·p interpolation between the k-points): 67 s on 16 vCPUs (Intel Xeon).", "r²SCAN+rVV10 single point with independent-particle optics (52 atoms, 32 k-points, 1 k-point for the optics, 73 empty bands): 46 s on 16 vCPUs (Intel Xeon).", "Together these used 57 vCPU-minutes."]}}